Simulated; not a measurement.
{"formula": "CaNp4O12", "space_group": "C2/m", "property": "Mössbauer parameters", "of": {"nucleus": "237Np"}, "method": {"name": "r²SCAN", "program": "dft", "known_error": "In our tests its isomer shifts missed 6 measured ones by 6 mm/s on average, of a range of 92."}, "notes": ["The parameters are for atoms at rest. They are calculated with harder PAW data than usual. Velocities are for the γ ray of 59.54 keV. They are calculated without the U, on the structure and in the magnetic order that r²SCAN+U gave. The coupling is eQVzz, for the ground level's tabulated quadrupole moment Q of +3886 mb (Stone, IAEA, INDC(NDS)-0833, 2021). A site's number counts its element's sites in the structure's order.", "The isomer shift is against NpAl₂, from the density at the nucleus by a straight line that is fitted to the measured shifts of 6 sites. So few sites, of which only one is in a metal, make the known error itself unsure. The one of Np(VI) was missed by 16 mm/s when it was left out of the fit. We haven't compared this nucleus's calculated couplings with measured ones.", "Spin–orbit coupling is left out, which can move the gradients at and beside Np. In our tests it moved some heavy elements' by next to nothing, and Bi's in Bi₂Se₃ by over half.", "The gradients are those of the magnetic state, whose order, uneven filling of the orbitals or slight distortion can give a site a gradient or an asymmetry that the structure's symmetry forbids.", "The line was fitted to shifts from −57 to +35 mm/s, so one outside that range may be further off.", "The remaining notes are on the crystal's structure and ground state.", "The ground state's moments on neptunium are the spins alone, without the orbital moments that spin–orbit coupling brings. The real moments on neptunium, and their order, may be quite different, or they may vanish.", "With spin–orbit coupling a gap in r²SCAN+U is usually too narrow, so it needn't be nearer the real one than the gap without.", "r²SCAN+U can choose the wrong magnetic order, or give one to a crystal that really has none.", "With a U, an order of the f orbitals can distort a crystal far more than it really does."], "caution": "The crystal's structure or ground state is in some doubt; see the notes after the results.", "values": {"sites": {"Np1": {"isomer_shift_mm_per_s": -59, "quadrupole_coupling_mm_per_s": null}, "Np2": {"isomer_shift_mm_per_s": -32, "quadrupole_coupling_mm_per_s": null}}, "mean_isomer_shift_mm_per_s": -45}, "structure": {"cell": {"a": 11.31, "b": 8.251, "c": 8.084, "beta": 132.66}, "sites": [["Ca", "2a", 0, 0, 0], ["Np", "4e", 0.25, 0.25, 0], ["Np", "4f", 0.25, 0.25, 0.5], ["O", "4i", 0.214, 0, 0.4039], ["O", "4i", 0.2356, 0, 0.0427], ["O", "8j", 0.0246, 0.2519, 0.8361], ["O", "8j", 0.2068, 0.2115, 0.6972]], "relaxed_in": "r²SCAN+U (U = 1 eV on Np)", "starting_structure": "a calculated one from the Alexandria database"}, "ground_state": {"method": "r²SCAN+U", "program": "dft", "energy_above_hull_meV_per_atom": 69, "magnetic_order": "antiferromagnetic"}, "notes_on_the_results": {"notes": ["At Np1 the calculation gives a quadrupole coupling eQVzz of +78.80 mm/s, from Vzz = +40.3 at 15° to its shortest bond (to O) and η = 0.64, with Vzz in 10²¹ V/m².", "At Np2 the calculation gives a quadrupole coupling eQVzz of −77.96 mm/s, from Vzz = −39.8 at 81° to its shortest bond (to O) and η = 0.91, with Vzz in 10²¹ V/m².", "No quadrupole coupling is given as a value, since the f shell may be partly filled, and this calculation can't be relied on for which of its orbitals are filled.", "No hyperfine field is given, since at Np it usually comes mostly from the 5f electrons' orbital moment, which needs spin–orbit coupling.", "The remaining notes are on the crystal's structure and ground state.", "The crystal's relaxation began in space group I4/mmm with 17 atoms in the primitive cell, and didn't keep that symmetry.", "The electrons with a U may settle in several states, and this is the lowest that a search found in this cell."]}, "run_times": {"this_property": ["r²SCAN single point, 2 runs (17 atoms, spin-polarised): 38 s (32 k-points) and 89 s (150 k-points) on 16 vCPUs (Intel Xeon).", "r²SCAN single point with electric field gradients (17 atoms, 150 k-points, spin-polarised, 800 eV cutoff): 5.0 min on 16 vCPUs (Intel Xeon).", "Together these used 1.9 vCPU-hours."]}}